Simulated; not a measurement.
{"formula": "RbSb2Se4", "space_group": "P-1", "property": "relaxed structure and formation energy", "method": {"name": "r²SCAN+rVV10", "program": "dft", "known_error": "On compounds with a large volume per atom in our tests, it missed measured formation enthalpies by 0.06 eV per atom and volumes by 1.7% on average. Its competing phases and elements may have used any of our builds. Put on one zero, their energies agreed within 0.13 meV per atom in nine of ten, but about one magnetic run in fifty ended in another state."}, "notes": ["A learned potential took the relaxation's first steps, and DFT finished it. No distortion of lower symmetry was looked for, except any that an order of spins or orbitals brings, so the crystal may be unstable against one.", "The values with spin–orbit coupling rest on a further run, with no atom moved. All the others leave it out.", "The hull is built from a list of measured and predicted phases of these elements, in the same method. Most of those were relaxed by a learned potential and then loosely by DFT, which in a few left the potential's cell as it was.", "A label such as Sb1 counts that element's sites, in the structure's order.", "The formation energy is relative to bcc Rb, rhombohedral Sb and trigonal Se.", "Our list of phases has no other structure of this formula, so none was compared.", "The gap in r²SCAN+rVV10 is typically 20 to 30% too narrow, by our tests."], "values": {"formation_energy_eV_per_atom": -0.591, "energy_above_hull_meV_per_atom": 0, "cohesive_energy_eV_per_atom": 3.05, "band_gap_eV": 1.21, "gap_is_direct": false, "least_direct_gap_eV": 1.59, "density_g_per_cm3": 5.12, "volume_Å3_per_atom": 29.88, "magnetic_order": "none", "formation_energy_with_spin_orbit_eV_per_atom": -0.586, "band_gap_with_spin_orbit_eV": 1.2, "least_direct_gap_with_spin_orbit_eV": 1.56, "dimensions_of_bonding": 3, "is_polar": false, "nearest_neighbours_Å": {"Se–Se": 2.39, "Sb–Se": 2.57, "Rb–Se": 3.44}, "neighbours": {"Rb": "10 Se at 3.44 to 3.98 Å", "Sb1": "5 Se (4 at 2.57 to 2.93 and 1 at 3.29 Å)", "Sb2": "5 Se (3 at 2.59 to 2.70 and 2 at 3.21 to 3.45 Å) [2 more Se at 4.00 to 4.11 Å]", "Se1": "3 Sb (1 at 2.59, 1 at 2.82 and 1 at 3.29 Å, the nearest two 101° apart) and 2 Rb at 3.44 and 3.67 Å", "Se2": "4 Sb (1 at 2.57 and 3 at 2.93 to 3.45 Å) and 1 Rb at 3.56 Å", "Se3": "2 Sb at 2.60 and 2.68 Å (101° apart) and 3 Rb (1 at 3.48, 1 at 3.57 and 1 at 3.74 Å)", "Se4": "1 Se at 2.39 Å, 1 Sb at 2.70 Å (Se–Se–Sb 103°) and 4 Rb at 3.58 to 3.98 Å"}, "shortest_distances_of_other_pairs_Å": {"Sb–Sb": 3.68}, "lowest_mixture_of_other_formulas": [{"formula": "RbSb3Se5", "space_group": "P2_1/c", "share_of_atoms": 0.643, "formation_energy_eV_per_atom": -0.531, "structure_is_from": "the Materials Project"}, {"formula": "RbSbSe2", "space_group": "P-1", "share_of_atoms": 0.286, "formation_energy_eV_per_atom": -0.819, "structure_is_from": "the Materials Project"}, {"formula": "Se", "share_of_atoms": 0.071}], "energy_above_that_mixture_meV_per_atom": -15}, "structure": {"cell": {"a": 6.486, "b": 7.04, "c": 9.636, "alpha": 80.87, "beta": 85.76, "gamma": 74.5}, "sites": [["Rb", "2i", 0.1759, 0.183, 0.0618], ["Sb", "2i", 0.1595, 0.1858, 0.5436], ["Sb", "2i", 0.439, 0.5999, 0.6678], ["Se", "2i", 0.0871, 0.4881, 0.7148], ["Se", "2i", 0.2182, 0.8527, 0.3847], ["Se", "2i", 0.3232, 0.9335, 0.771], ["Se", "2i", 0.3926, 0.5944, 0.0847]], "relaxed_in": "r²SCAN+rVV10", "before_relaxation": {"source": "a calculated one from the Materials Project", "space_group": "P-1", "cell": {"a": 6.722, "b": 7.039, "c": 9.716, "alpha": 80.63, "beta": 86.32, "gamma": 75.55}, "sites": [["Rb", "2i", 0.1822, 0.1794, 0.0664], ["Sb", "2i", 0.1556, 0.1855, 0.5455], ["Sb", "2i", 0.4234, 0.6011, 0.6697], ["Se", "2i", 0.0868, 0.4837, 0.7194], ["Se", "2i", 0.2099, 0.8521, 0.3893], ["Se", "2i", 0.3184, 0.9341, 0.7696], ["Se", "2i", 0.3988, 0.5867, 0.0865]]}}, "notes_on_the_results": {"notes": ["Through its 5 Se, Sb1 shares edges with 4 Sb, and corners with 3 Sb (Sb–Se–Sb 101 to 143°). Through its 5 Se, Sb2 shares edges with 3 Sb, and corners with 3 Sb (Sb–Se–Sb 101 to 143°). That count leaves out Rb.", "No moments survive from a start with parallel spins.", "The band gap is indirect, from a point near k = (−0.02, 0.04, 0.31) to the zone-boundary point k = (0.5, 0.5, 0). The least direct gap lies at a point near k = (0.29, −0.3, 0.04). Here k is in the reciprocal axes of the conventional cell."]}, "run_times": {"relaxation_and_ground_state": ["r²SCAN+rVV10 single point, 3 runs (14 atoms): from 27 s (18 k-points) to 30 s (100 k-points) on 4 vCPUs, summing to 85 s.", "r²SCAN+rVV10 relaxation (14 atoms, 24 k-points, 9 steps): 51 s on 4 vCPUs (Intel Xeon 6975P-C).", "r²SCAN+rVV10 single point with band energies (14 atoms, 24 k-points, bands at 114 k-points): 16 s on 16 vCPUs (AMD EPYC).", "r²SCAN+rVV10 single point with band energies, 3 runs (14 atoms, 24 k-points): from 35 s (bands at 60 k-points) to 58 s (bands at 30 k-points) on 4 vCPUs, summing to 2.2 min.", "r²SCAN+rVV10+SOC single point with band energies (14 atoms, 18 k-points, bands at 15 k-points): 54 s on 4 vCPUs (Intel Xeon 6975P-C).", "Together these used 26 vCPU-minutes."]}}